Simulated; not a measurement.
{"formula": "K2NdHoTe4", "space_group": "P2/m", "property": "band gap", "method": {"name": "HSE06, without phonons or spin–orbit coupling, but for the values that name the coupling", "program": "our DFT code", "known_error": "In our tests on six semiconductors with 4f electrons in the core, HSE06's gap was narrower than the measured one, mostly an edge of absorption, by 0.35 eV on average and by up to 0.6."}, "notes": ["Real 4f levels can lie within the gap, and absorb light below it.", "Coordinates of k are in the reciprocal axes of the conventional cell.", "The remaining notes are on the crystal's structure and ground state.", "Nd and Ho are calculated as trivalent, with their 4f electrons held in the core, so those moments and levels are left out. Their PAW files are pslibrary's, regenerated with an added f projector that was set by agreement with VASP.", "The ground state's values with spin–orbit coupling are our DFT code's without it, plus the changes that VASP finds in r²SCAN, since our DFT code can't add it with our PAW files that hold 4f electrons in the core."], "caution": "The crystal's structure or ground state is in some doubt; see the notes after the results.", "structure": {"cell": {"a": 7.815, "b": 4.508, "c": 8.515, "beta": 107.79}, "sites": [["K", "1a", 0, 0, 0], ["K", "1e", 0.5, 0.5, 0], ["Nd", "1f", 0, 0.5, 0.5], ["Ho", "1g", 0.5, 0, 0.5], ["Te", "2m", 0.2468, 0, 0.7164], ["Te", "2n", 0.2703, 0.5, 0.2878]], "relaxed_in": "r²SCAN+rVV10", "starting_structure": "a calculated one from the Alexandria database"}, "values": {"band_gap_eV": 1.86, "gap_type": "direct", "valence_top_at": "Γ", "conduction_bottom_at": "Γ", "least_direct_gap_eV": 1.86, "band_gap_with_spin_orbit_eV": 1.56, "least_direct_gap_with_spin_orbit_eV": 1.56}, "ground_state": {"method": "r²SCAN+rVV10", "program": "our DFT code", "energy_above_hull_meV_per_atom": 4, "band_gap_eV": 1.5, "band_gap_with_spin_orbit_eV": 1.2, "magnetic_order_without_4f_moments": "none"}, "notes_on_the_results": {"notes": ["The conduction bands are as low at the zone-boundary point k = (0.5, 0.5, −0.5), to within 0.01 eV.", "The gap with spin–orbit coupling is HSE06's, less the 0.30 eV that the coupling takes from the gap in VASP's r²SCAN on this structure. That is only an estimate, and may be too wide, since VASP's band edges weren't searched for. The least direct gap with it is estimated in the same way. The coupling can't be added in our DFT code, since our PAW files with 4f electrons in the core are only scalar-relativistic.", "The remaining notes are on the crystal's structure and ground state.", "The ground state's band edges weren't searched for again with spin–orbit coupling, so its gap with that may be too wide."]}, "run_times": {"this_property": ["Our DFT code, HSE06 single point with band energies (8 atoms, 54 k-points, bands at 3 k-points): 3.3 min on 16 vCPUs (Intel Xeon)."]}}